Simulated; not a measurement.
{"formula": "Ni3TeO6", "space_group": "R3", "property": "relaxed structure and ground state", "method": {"name": "optB88-vdW", "program": "VASP 6.6.1", "in_general": "The crystal is relaxed with density functional theory in VASP, a plane-wave PAW code, using optB88-vdW, a nonlocal van der Waals functional, with spin. DFT starts from a learned potential's guess (PET-MAD or PET-OMat) where that lies near the starting structure, and from the starting structure too where the guess goes far. A few collinear magnetic orders are tried wherever a moment survives, and the relaxation keeps the starting symmetry unless such an order lowers it. All this is at 0 K, for perfectly ordered crystals, without zero-point energy, spin–orbit coupling or a Hubbard U. VASP gives the energies, forces and stresses, and our own optimiser moves the atoms and the cell, with the stress corrected for the finite cutoff.", "caveats": ["This functional's exchange is a GGA's, which makes a magnetic insulator's gap far too narrow, or closes it. In our test rev-vdW-DF2 gave NiCl₂ 1.0 eV, where HSE06 gave 4.2."]}, "notes": ["This functional's exchange is a GGA's, which makes a magnetic insulator's gap far too narrow, or closes it. In our test rev-vdW-DF2 gave NiCl₂ 1.0 eV, where HSE06 gave 4.2."], "values": {"volume_Å3_per_atom": 10.56, "density_g_per_cm3": 6.28, "formation_energy_eV_per_atom": -0.989, "band_gap_eV": 0.28, "least_direct_gap_eV": 0.42, "magnetic_order": "ferrimagnetic", "net_spin_moment_μB_per_formula_unit": 2.0, "largest_atomic_spin_moment_μB": 1.48}, "structure": {"cell": {"a": 5.136, "c": 13.87}, "sites": [["Ni", "3a", 0, 0, 0], ["Ni", "3a", 0, 0, 0.2027], ["Ni", "3a", 0, 0, 0.4956], ["Te", "3a", 0, 0, 0.6958], ["O", "9b", 0.0286, 0.6744, 0.7632], ["O", "9b", 0.0313, 0.3675, 0.2663]], "relaxed_in": "optB88-vdW", "starting_structure": "a measured one from the Crystallography Open Database", "before_relaxation": {"space_group": "R3", "cell": {"a": 5.109, "c": 13.767}, "sites": [["Ni", "3a", 0, 0, 0], ["Ni", "3a", 0, 0, 0.2017], ["Ni", "3a", 0, 0, 0.4939], ["Te", "3a", 0, 0, 0.6958], ["O", "9b", 0.032, 0.6917, 0.7659], ["O", "9b", 0.04, 0.3702, 0.2718]]}}, "measured": ["Measured at 292 K: a = 5.109 Å and c = 13.767 Å (Becker and Berger, Acta Crystallographica E, 2006; COD 2211031). The relaxed volume is 1.8% larger. In the measured cell, the relaxed fractional coordinates put every atom within 0.09 Å of its measured place. One Te atom's 6 nearest O in the measured crystal lie at a mean of 1.94 Å, and in the relaxed one the same atoms lie at a mean of 2.01 Å. Either the calculation or the measurement may be at fault, since published coordinates are often much less sure than the cell."], "notes_on_the_results": {"notes": ["Relaxed Ni₃TeO₆: space group R3, 10 atoms in the primitive cell, 10.56 Å³ per atom, 6.28 g/cm³", "Neighbours: Ni1 has 6 O (3 at 2.02 and 3 at 2.08 Å) [NiO₆ octahedron, angles 83 to 100°]. Ni2 has 6 O (3 at 2.02 and 3 at 2.16 Å) [NiO₆ octahedron, angles 79 to 102°]. Ni3 has 6 O (3 at 2.02 and 3 at 2.11 Å) [NiO₆ octahedron, angles 79 to 101°]. Te has 6 O (3 at 1.98 and 3 at 2.04 Å) [TeO₆ octahedron, angles 82 to 100°]. O1 has 1 Te at 1.98 Å and 3 Ni (1 at 2.02, 1 at 2.08 and 1 at 2.16 Å). O2 has 3 Ni (2 at 2.02 and 1 at 2.11 Å) and 1 Te at 2.04 Å. The shortest Ni–Ni distance is 2.81 Å.", "Formation energy: −0.989 eV per atom, from ferromagnetic fcc Ni (space group Fm-3m), trigonal Te (space group P3_121) and O₂ molecules.", "Magnetism: ferrimagnetic, with a net moment of 2.00 μB per formula unit (μ₀M = 0.221 T). Spins are opposed in all of the Ni1–Ni2 pairs at 2.81 Å and in none of the Ni2–Ni3 pairs at 3.02 Å. The moments within atomic spheres, whose radii are about 0.4 of each atom's shortest bond and so grow with it, are Ni1 −1.36, Ni2 1.48, Ni3 1.43, O1 0.03, O2 0.09 μB.", "This is the lowest state found from 17 collinear starts. On the structure relaxed from parallel spins, rougher runs with fewer k-points give the states these energies in meV per Ni, by the share of pairs that are opposed: this order (all of Ni1–Ni2 at 2.84 Å, none of Ni2–Ni3 at 3.04 Å, all of Ni1–Ni2 at 3.46 Å and all of Ni1–Ni3 at 3.80 Å), −49; none of Ni1–Ni2 at 2.84 Å, none of Ni2–Ni3 at 3.04 Å, all of Ni1–Ni2 at 3.46 Å and all of Ni1–Ni3 at 3.80 Å, −43; none of Ni1–Ni2 at 2.84 Å, all of Ni2–Ni3 at 3.04 Å, none of Ni1–Ni2 at 3.46 Å and all of Ni1–Ni3 at 3.80 Å, −35; parallel, 0. With each relaxed and with the full k-points, this state lies 60 meV per Ni below parallel spins. The list leaves out further states, from −33 up.", "Band gap (optB88-vdW): 0.28 eV, from the top of the valence bands at a point near k = (0, 0, 1.09) in the minority spin to the bottom of the conduction bands at Γ in the other. The least direct gap within one spin is 0.42 eV, at a point near k = (0, 0, 0.09). Here k is in the reciprocal axes of the conventional cell."]}, "run_times": {"this_calculation": ["VASP, optB88-vdW single point, 10 runs (10 atoms): from 43 s (98 k-points, light settings) to 2.4 min (6×6×6 k-mesh, spin-polarised) on 16 vCPUs, summing to 13 min.", "VASP, optB88-vdW single point, 12 runs (20 atoms, spin-polarised, light settings): from 81 s (49 k-points) to 3.8 min (64 k-points) on 32 vCPUs, summing to 32 min.", "The learned potential PET-OMat, finite-difference Hessian to precondition DFT's relaxation, 3 runs: from 8 s to 11 s (both of those: 10 atoms) on 4 vCPUs (AMD EPYC), summing to 29 s.", "VASP, optB88-vdW relaxation, 2 runs (10 atoms, 98 k-points, spin-polarised): 4.3 min (5 steps) and 4.4 min (4 steps) on 16 vCPUs.", "VASP, optB88-vdW relaxation (20 atoms, 49 k-points, spin-polarised, 4 steps): 6.3 min on 32 vCPUs (AMD EPYC).", "VASP, optB88-vdW single point with band energies (10 atoms, 6×6×6 k-mesh, bands at 258 k-points, spin-polarised): 7.2 min on 16 vCPUs (Intel Xeon).", "Together these used 28 vCPU-hours."]}}